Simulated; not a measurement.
{"formula": "NdAlGe", "space_group": "I4_1md", "property": "relaxed structure and ground state", "method": {"name": "r²SCAN+D3", "program": "our DFT code", "in_general": "The crystal is relaxed with density functional theory in our DFT code, a plane-wave PAW code, using r²SCAN+D3, with spin. That is r²SCAN, a meta-GGA functional, with the D3(BJ) correction for dispersion forces. DFT starts from a learned potential's guess (PET-MAD or PET-OMat) where that lies near the starting structure, and from the starting structure too where the guess goes far. A few collinear magnetic orders are tried wherever a moment survives, and the relaxation keeps the starting symmetry unless such an order lowers it. All this is at 0 K, for perfectly ordered crystals, without zero-point energy, spin–orbit coupling or a Hubbard U. D3 adds an attraction between pairs of atoms, whose strength goes by their elements and their numbers of neighbours. It is used with Becke–Johnson damping and without its three-body term. D4 has one, but its pair terms differ too, since they depend on charges and have other fitted numbers. In the binding between layers, chains or molecules, that difference outweighed the triples in about half of 38 crystals that we compared. For some elements the pairs' strength can change abruptly with the number of neighbours, which put steps of up to 75 meV per atom in the energies of their measured crystals as we scaled the cells. Such steps turned up with Cr, Mn, Fe, Co, Ni, Ge, Mo, Tc, Ru, Pd, In, Sn, W, Re, Tl and Pb, though seldom with some of them.", "caveats": ["Holding 4f in the core leaves false steps in formation energy. Beyond La's own error against measurement, our sesquioxides in plain r²SCAN are bound too weakly by 0.4 eV for each Pr, 0.25 for Nd and 0.1 for Sm, and too strongly by up to 0.1 for Tb to Er and 0.2 for Tm.", "The steps are smaller in alloys. The energy above competing phases mostly cancels these steps. A frozen 4f shell overstates the lanthanides' contraction. In our r²SCAN tests against measured cells, insulators' volumes were typically 2% too large with Pr or Nd and 1 to 2% too small with Dy to Tm, against 0.5% too large with Y, La or Lu.", "Our PAW files hold the 4f electrons of Nd in the core, as those of a trivalent ion, so its 4f moments and levels are left out unless a method treats that shell by name."]}, "notes": ["Nd is calculated as trivalent, with its 4f electrons held in the core, so their moment and levels are left out. Its PAW file is pslibrary's, regenerated by Quantum ESPRESSO 7.5's atomic code with an added f projector that was set by agreement with VASP.", "Holding 4f in the core leaves false steps in formation energy. Beyond La's own error against measurement, our sesquioxides in plain r²SCAN are bound too weakly by 0.4 eV for each Pr, 0.25 for Nd and 0.1 for Sm, and too strongly by up to 0.1 for Tb to Er and 0.2 for Tm. Gd's and Lu's, with 4f in the valence, are 0.15 and 0.2 too weak on that scale. The steps are smaller in alloys. The energy above competing phases mostly cancels these steps. A frozen 4f shell overstates the lanthanides' contraction. In our r²SCAN tests against measured cells, insulators' volumes were typically 2% too large with Pr or Nd and 1 to 2% too small with Dy to Tm, against 0.5% too large with Y, La or Lu.", "The dispersion term of r²SCAN+D3 can change abruptly with an atom's number of neighbours. As we scaled measured crystals' cells, this put steps of up to 5 meV per atom in the energies of some with Ge. We didn't check this crystal or its elements' references for such a step. One could make its cell and energy wrong."], "structure": {"cell": {"a": 4.241, "c": 14.613}, "sites": [["Nd", "4a", 0, 0, 0], ["Al", "4a", 0, 0, 0.4159], ["Ge", "4a", 0, 0, 0.582]], "relaxed_in": "r²SCAN+D3", "starting_structure": "a calculated one from the Materials Project", "before_relaxation": {"space_group": "I4_1md", "cell": {"a": 4.268, "c": 14.655}, "sites": [["Nd", "4a", 0, 0, 0], ["Al", "4a", 0, 0, 0.416], ["Ge", "4a", 0, 0, 0.5821]]}}, "values": {"volume_Å3_per_atom": 21.9, "density_g_per_cm3": 6.16, "formation_energy_eV_per_atom": -0.794, "band_gap_eV": 0.0, "magnetic_order_without_4f_moments": "none"}, "notes_on_the_results": {"notes": ["Relaxed NdAlGe: space group I4_1md, 6 atoms in the primitive cell, 21.90 Å³ per atom, 6.16 g/cm³", "Neighbours: Nd has 6 Al (2 at 3.22 and 4 at 3.24 Å) and 6 Ge (4 at 3.23 and 2 at 3.24 Å). Al has 3 Ge (1 at 2.43 and 2 at 2.45 Å) and 6 Nd (2 at 3.22 and 4 at 3.24 Å). Ge has 3 Al (1 at 2.43 and 2 at 2.45 Å) and 6 Nd (4 at 3.23 and 2 at 3.24 Å).", "Formation energy: −0.794 eV per atom, from double hcp Nd (space group P6_3/mmc), fcc Al (space group Fm-3m) and Ge (space group Fd-3m).", "Magnetism: no moments. No lower state came from starting with parallel spins. Nd's 4f moment is left out, since its 4f electrons are held in the core.", "Band gap (r²SCAN+D3): none, as the valence and conduction bands overlap, by at least 0.23 eV. The density of states at the Fermi level, averaged over about 0.1 eV, is 0.05 per eV per atom."]}, "run_times": {"this_calculation": ["Our DFT code, r²SCAN+D3 single point, 5 runs (6 atoms): from 8 s (243 k-points, light settings) to 14 s (800 k-points) on 4 vCPUs (AMD EPYC), summing to 51 s.", "Our DFT code, r²SCAN+D3 relaxation, 2 runs (6 atoms): 9 s (147 k-points, 5 steps) and 9 s (288 k-points, 4 steps) on 4 vCPUs (AMD EPYC).", "Our DFT code, r²SCAN+D3 single point with band energies, 3 runs (6 atoms, 400 k-points): from 8 s (bands at 33 k-points) to 13 s (bands at 172 k-points) on 4 vCPUs (AMD EPYC), summing to 30 s.", "Our DFT code, r²SCAN+D3 single point with band energies (6 atoms, 400 k-points, bands at 547 k-points): 9 s on 16 vCPUs (AMD EPYC).", "s-dftd3, D3 dispersion energies at several volumes (6 atoms): 1 s on 4 vCPUs (Intel Xeon).", "Together these used 9.1 vCPU-minutes."]}}